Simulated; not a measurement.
{"material": "Ga(010) on MoB₂(01−12) (rhombohedral MoB₂ structure)", "family": "metal films on borides", "design": {"metal": "Ga(010)", "substrate": "MoB2(01-12)"}, "interface": "Ga(010) on MoB₂(01−12) (rhombohedral MoB₂ structure)", "metal_structure": "α-gallium", "model": "A clean film on a clean face, at 0 K. It is strained to a common cell with at least six of its atoms to a layer, and never to a smaller one or a multiple of that, even where the two lattices match, so it usually meets the face at many different sites. The work of adhesion is the work to part them, or twice the metal's surface energy if that is less. The contact angle follows from it by the Young–Dupré equation.", "method": "r²SCAN+rVV10 with PAW at 450 eV, in the DFT code. The learned potential PET-MAD searched for the face's reconstruction and the film's placing, and DFT relaxed the lowest that it found, with the ceramic's lower half held and the film's outer layers rigid. There is no dipole correction. Each material's crystal and surface energy, and an insulator's band edges, were calculated once beforehand, and aren't among this design's timed runs.", "check_against_measurements": {"summary": "The work of adhesion was compared with published wetting, mostly read at second hand (Samsonov 1973, Passerone 2006 and 2007, and others). Nearly all is of liquid drops, whose works were divided by 0.78, the median ratio of the liquids' measured tensions to the calculated surface energies. On 18 pairs, changes were 1.21 J/m² off, against 1.36 for predicting none. All 18 were calculated to wet fully, though 13 were measured at over 90°, perhaps on oxidised faces. Each value is then twice the metal's surface energy, whatever the substrate. With one disputed pair, Cu on TiB₂, the method is no better than predicting no change. The height is unchecked. Those pairs are all on TiB₂, ZrB₂ and HfB₂, so the other borides are unchecked, as are films of Sb, Bi and compounds.", "properties": {"work of adhesion": {"bar": "missed, with an error in a change of 1.21 J/m² where at most 0.45 was allowed, and 55% of signs right where 80% were needed", "least_change_taken_as_resolved": "1.3 J/m²"}}}, "known_limit": "The work to part is the strained film's, while the metal's surface energy is the unstrained one. The contact angle, the cap on the work of adhesion and any interface energy therefore mix the two, and may be biased where the strain changes the film's area by over 5%, as it does in this cell. The size of that bias wasn't calculated.", "caution": "Some of these results are doubtful; see the notes after them.", "work_of_adhesion_J_per_m2": 2.64, "work_to_part_J_per_m2": 2.8, "work_to_part_before_sides_relax_J_per_m2": 3.32, "work_to_part_by_PET_MAD_J_per_m2": 2.26, "given_back_as_sides_relax_J_per_m2": {"film": 0.31, "ceramic": 0.21}, "contact_angle_degrees": 0, "metal_surface_energy_J_per_m2": 1.32, "ceramic_surface_energy_mean_of_both_faces_J_per_m2": 3.27, "first_layer_above_highest_ceramic_atom_angstrom": 1.4, "first_layer_to_nearest_ceramic_atom": {"Ga–Mo": {"least_angstrom": 2.57, "mean_angstrom": 2.7, "film_atoms": 12, "film_atoms_near_the_least": 12, "near_means_within_angstrom": 0.35}, "Ga–B": {"least_angstrom": 2.2, "mean_angstrom": 2.32, "film_atoms": 12, "film_atoms_near_the_least": 11, "near_means_within_angstrom": 0.35}}, "in_the_top_angstrom_of_a_cell_of_the_bare_face": "1 Mo and 4 B", "area_angstrom2": 129.4, "film_principal_strains": [0.0634, 0.012], "angle_as_laid_between_film_shortest_in_plane_bond_and_face_shortest_repeat_degrees": 34.9, "k_mesh": [3, 2, 1], "crystals": ["MoB₂ is indexed in R-3m, with a = 3.010 Å, c = 20.848 Å, as DFT relaxed it. It started from the Materials Project's entry mp-2331, which PET-MAD relaxed first.", "Ga is indexed in Cmce, with a = 4.461 Å, b = 7.564 Å, c = 4.491 Å, as DFT relaxed it."], "structure_relaxed_by_PET_MAD": {"cell_angstrom": [[9.029, 0.0, 0.0], [0.0, 14.327, 0.0], [0.0, 0.0, 30.346]], "elements": ["Mo", "Mo", "Mo", "Mo", "Mo", "Mo", "B", "B", "B", "B", "B", "B", "B", "B", "B", "B", "B", "B", "B", "B", "B", "B", "B", "B", "B", "B", "B", "B", "B", "B", "Mo", "Mo", "Mo", "Mo", "Mo", "Mo", "Mo", "Mo", "Mo", "Mo", "Mo", "Mo", "B", "B", "B", "B", "B", "B", "B", "B", "B", "B", "B", "B", "B", "B", "B", "B", "B", "B", "B", "B", "B", "B", "B", "B", "Mo", "Mo", "Mo", "Mo", "Mo", "Mo", "Mo", "Mo", "Mo", "Mo", "Mo", "Mo", "B", "B", "B", "B", "B", "B", "B", "B", "B", "B", "B", "B", "B", "B", "B", "B", "B", "B", "B", "B", "B", "B", "B", "B", "Mo", "Mo", "Mo", "Mo", "Mo", "Mo", "Mo", "Mo", "Mo", "Mo", "Mo", "Mo", "B", "B", "B", "B", "B", "B", "B", "B", "B", "B", "B", "B", "B", "B", "B", "B", "B", "B", "B", "B", "B", "B", "B", "B", "Mo", "Mo", "Mo", "Mo", "Mo", "Mo", "Ga", "Ga", "Ga", "Ga", "Ga", "Ga", "Ga", "Ga", "Ga", "Ga", "Ga", "Ga", "Ga", "Ga", "Ga", "Ga", "Ga", "Ga", "Ga", "Ga", "Ga", "Ga", "Ga", "Ga", "Ga", "Ga", "Ga", "Ga", "Ga", "Ga", "Ga", "Ga", "Ga", "Ga", "Ga", "Ga", "Ga", "Ga", "Ga", "Ga", "Ga", "Ga", "Ga", "Ga", "Ga", "Ga", "Ga", "Ga", "Ga", "Ga", "Ga", "Ga", "Ga", "Ga", "Ga", "Ga", "Ga", "Ga", "Ga", "Ga", "Ga", "Ga", "Ga", "Ga", "Ga", "Ga", "Ga", "Ga", "Ga", "Ga", "Ga", "Ga"], "positions_angstrom": [[1.505, 6.334, 5.5], [1.505, 13.498, 5.5], [4.515, 6.334, 5.5], [4.515, 13.498, 5.5], [7.524, 6.334, 5.5], [7.524, 13.498, 5.5], [0.0, 0.826, 5.688], [0.0, 7.989, 5.688], [3.01, 0.826, 5.688], [3.01, 7.989, 5.688], [6.019, 0.826, 5.688], [6.019, 7.989, 5.688], [1.506, 4.21, 6.178], [1.506, 11.374, 6.178], [4.515, 4.21, 6.178], [4.515, 11.374, 6.178], [7.525, 4.21, 6.178], [7.525, 11.374, 6.178], [0.001, 4.948, 6.463], [0.001, 12.111, 6.463], [3.01, 4.948, 6.463], [3.01, 12.111, 6.463], [6.02, 4.948, 6.463], [6.02, 12.111, 6.463], [1.505, 1.199, 6.361], [1.505, 8.362, 6.361], [4.515, 1.199, 6.361], [4.515, 8.362, 6.361], [7.524, 1.199, 6.361], [7.524, 8.362, 6.361], [0.0, 2.784, 7.095], [0.0, 9.948, 7.095], [3.01, 2.784, 7.095], [3.01, 9.948, 7.095], [6.02, 2.784, 7.095], [6.02, 9.948, 7.095], [0.0, 6.914, 7.822], [0.0, 14.077, 7.822], [3.01, 6.914, 7.822], [3.01, 14.077, 7.822], [6.02, 6.914, 7.822], [6.02, 14.077, 7.822], [1.505, 1.432, 8.251], [1.505, 8.596, 8.251], [4.515, 1.432, 8.251], [4.515, 8.596, 8.251], [7.524, 1.432, 8.251], [7.524, 8.596, 8.251], [0.0, 4.78, 8.394], [0.0, 11.944, 8.394], [3.01, 4.78, 8.394], [3.01, 11.944, 8.394], [6.02, 4.78, 8.394], [6.02, 11.944, 8.394], [1.505, 5.577, 9.05], [1.505, 12.741, 9.05], [4.515, 5.577, 9.05], [4.515, 12.741, 9.05], [7.524, 5.577, 9.05], [7.524, 12.741, 9.05], [0.0, 1.691, 9.107], [0.0, 8.854, 9.107], [3.01, 1.691, 9.107], [3.01, 8.854, 9.107], [6.019, 1.691, 9.107], [6.019, 8.854, 9.107], [1.505, 3.424, 9.582], [1.505, 10.588, 9.582], [4.514, 3.424, 9.582], [4.514, 10.588, 9.582], [7.524, 3.424, 9.582], [7.524, 10.588, 9.582], [1.508, 0.391, 10.386], [1.501, 7.548, 10.38], [4.516, 0.391, 10.39], [4.518, 7.549, 10.384], [7.522, 0.392, 10.387], [7.528, 7.548, 10.387], [-0.003, 2.102, 10.825], [0.001, 9.259, 10.829], [3.012, 2.094, 10.837], [3.005, 9.262, 10.82], [6.014, 2.098, 10.841], [6.027, 9.26, 10.823], [1.5, 5.385, 10.892], [1.51, 12.552, 10.892], [4.518, 5.382, 10.899], [4.519, 12.556, 10.901], [7.516, 5.385, 10.903], [7.524, 12.552, 10.891], [-0.007, 6.204, 11.579], [0.0, 13.362, 11.546], [3.008, 6.198, 11.544], [3.014, 13.371, 11.576], [6.021, 6.199, 11.592], [6.025, 13.371, 11.581], [1.506, 2.36, 11.672], [1.503, 9.529, 11.67], [4.512, 2.356, 11.692], [4.519, 9.53, 11.646], [7.515, 2.364, 11.681], [7.529, 9.521, 11.674], [-0.01, 4.049, 12.11], [0.003, 11.213, 12.11], [3.01, 4.048, 12.112], [3.014, 11.223, 12.127], [6.01, 4.053, 12.15], [6.029, 11.223, 12.128], [-0.0, 1.014, 12.868], [0.013, 8.172, 12.907], [3.002, 1.023, 12.931], [3.016, 8.188, 12.86], [6.03, 1.025, 12.928], [6.011, 8.182, 12.874], [1.486, 2.674, 13.451], [1.512, 9.857, 13.442], [4.506, 2.698, 13.476], [4.524, 9.904, 13.358], [7.528, 2.681, 13.462], [7.535, 9.847, 13.435], [-0.012, 5.983, 13.446], [0.001, 13.15, 13.367], [2.995, 5.994, 13.363], [3.025, 13.144, 13.438], [6.023, 5.996, 13.471], [6.034, 13.149, 13.448], [1.499, 6.761, 13.912], [1.522, 13.932, 13.884], [4.497, 6.777, 13.91], [4.528, 13.915, 14.005], [7.531, 6.778, 14.03], [7.521, 13.946, 13.914], [-0.002, 2.977, 14.17], [0.014, 10.128, 14.252], [2.996, 2.971, 14.245], [3.017, 10.126, 14.205], [6.004, 2.976, 14.253], [6.033, 10.124, 14.194], [1.504, 4.631, 14.558], [1.491, 11.83, 14.596], [4.452, 4.685, 14.605], [4.531, 11.802, 14.597], [7.564, 4.6, 14.658], [7.566, 11.802, 14.602], [4.517, 8.565, 15.276], [5.725, 3.559, 16.525], [4.638, 13.902, 16.269], [-0.115, 8.358, 15.58], [0.231, 5.003, 16.859], [-0.008, 13.845, 15.63], [2.877, 10.467, 16.425], [2.682, 6.425, 15.903], [2.605, 15.433, 15.617], [6.321, 10.413, 16.456], [7.196, 6.582, 16.276], [6.712, 15.387, 15.74], [4.79, 5.916, 17.219], [4.402, 1.734, 17.558], [4.554, 11.792, 17.772], [-0.127, 7.439, 18.062], [0.681, 1.229, 17.295], [0.129, 10.795, 16.834], [2.169, 8.321, 17.299], [2.616, 3.588, 16.858], [2.234, 12.988, 17.06], [5.777, 8.252, 17.574], [7.931, 2.93, 17.35], [6.922, 12.924, 17.156], [2.647, 8.562, 19.639], [2.647, 3.787, 19.639], [2.647, 13.338, 19.639], [7.161, 8.562, 19.639], [7.161, 3.787, 19.639], [7.161, 13.338, 19.639], [4.904, 10.138, 19.639], [4.904, 5.362, 19.639], [4.904, 14.914, 19.639], [0.39, 10.138, 19.639], [0.39, 5.362, 19.639], [0.39, 14.914, 19.639], [2.647, 6.174, 21.064], [2.647, 1.399, 21.064], [2.647, 10.95, 21.064], [7.161, 6.174, 21.064], [7.161, 1.399, 21.064], [7.161, 10.95, 21.064], [4.904, 7.75, 21.064], [4.904, 2.975, 21.064], [4.904, 12.526, 21.064], [0.39, 7.75, 21.064], [0.39, 2.975, 21.064], [0.39, 12.526, 21.064], [4.904, 8.562, 23.421], [4.904, 3.787, 23.421], [4.904, 13.338, 23.421], [0.39, 8.562, 23.421], [0.39, 3.787, 23.421], [0.39, 13.338, 23.421], [2.647, 10.138, 23.421], [2.647, 5.362, 23.421], [2.647, 14.914, 23.421], [7.161, 10.138, 23.421], [7.161, 5.362, 23.421], [7.161, 14.914, 23.421], [4.904, 6.174, 24.846], [4.904, 1.399, 24.846], [4.904, 10.95, 24.846], [0.39, 6.174, 24.846], [0.39, 1.399, 24.846], [0.39, 10.95, 24.846], [2.647, 7.75, 24.846], [2.647, 2.975, 24.846], [2.647, 12.526, 24.846], [7.161, 7.75, 24.846], [7.161, 2.975, 24.846], [7.161, 12.526, 24.846]]}, "structure_relaxed_by_DFT": {"cell_angstrom": [[9.029, 0.0, 0.0], [0.0, 14.327, 0.0], [0.0, 0.0, 30.346]], "elements": ["Mo", "Mo", "Mo", "Mo", "Mo", "Mo", "B", "B", "B", "B", "B", "B", "B", "B", "B", "B", "B", "B", "B", "B", "B", "B", "B", "B", "B", "B", "B", "B", "B", "B", "Mo", "Mo", "Mo", "Mo", "Mo", "Mo", "Mo", "Mo", "Mo", "Mo", "Mo", "Mo", "B", "B", "B", "B", "B", "B", "B", "B", "B", "B", "B", "B", "B", "B", "B", "B", "B", "B", "B", "B", "B", "B", "B", "B", "Mo", "Mo", "Mo", "Mo", "Mo", "Mo", "Mo", "Mo", "Mo", "Mo", "Mo", "Mo", "B", "B", "B", "B", "B", "B", "B", "B", "B", "B", "B", "B", "B", "B", "B", "B", "B", "B", "B", "B", "B", "B", "B", "B", "Mo", "Mo", "Mo", "Mo", "Mo", "Mo", "Mo", "Mo", "Mo", "Mo", "Mo", "Mo", "B", "B", "B", "B", "B", "B", "B", "B", "B", "B", "B", "B", "B", "B", "B", "B", "B", "B", "B", "B", "B", "B", "B", "B", "Mo", "Mo", "Mo", "Mo", "Mo", "Mo", "Ga", "Ga", "Ga", "Ga", "Ga", "Ga", "Ga", "Ga", "Ga", "Ga", "Ga", "Ga", "Ga", "Ga", "Ga", "Ga", "Ga", "Ga", "Ga", "Ga", "Ga", "Ga", "Ga", "Ga", "Ga", "Ga", "Ga", "Ga", "Ga", "Ga", "Ga", "Ga", "Ga", "Ga", "Ga", "Ga", "Ga", "Ga", "Ga", "Ga", "Ga", "Ga", "Ga", "Ga", "Ga", "Ga", "Ga", "Ga", "Ga", "Ga", "Ga", "Ga", "Ga", "Ga", "Ga", "Ga", "Ga", "Ga", "Ga", "Ga", "Ga", "Ga", "Ga", "Ga", "Ga", "Ga", "Ga", "Ga", "Ga", "Ga", "Ga", "Ga"], "positions_angstrom": [[1.505, 6.334, 5.5], [1.505, 13.498, 5.5], [4.515, 6.334, 5.5], [4.515, 13.498, 5.5], [7.524, 6.334, 5.5], [7.524, 13.498, 5.5], [0.0, 0.826, 5.688], [0.0, 7.989, 5.688], [3.01, 0.826, 5.688], [3.01, 7.989, 5.688], [6.019, 0.826, 5.688], [6.019, 7.989, 5.688], [1.506, 4.21, 6.178], [1.506, 11.374, 6.178], [4.515, 4.21, 6.178], [4.515, 11.374, 6.178], [7.525, 4.21, 6.178], [7.525, 11.374, 6.178], [0.001, 4.948, 6.463], [0.001, 12.111, 6.463], [3.01, 4.948, 6.463], [3.01, 12.111, 6.463], [6.02, 4.948, 6.463], [6.02, 12.111, 6.463], [1.505, 1.199, 6.361], [1.505, 8.362, 6.361], [4.515, 1.199, 6.361], [4.515, 8.362, 6.361], [7.524, 1.199, 6.361], [7.524, 8.362, 6.361], [0.0, 2.784, 7.095], [0.0, 9.948, 7.095], [3.01, 2.784, 7.095], [3.01, 9.948, 7.095], [6.02, 2.784, 7.095], [6.02, 9.948, 7.095], [0.0, 6.914, 7.822], [0.0, 14.077, 7.822], [3.01, 6.914, 7.822], [3.01, 14.077, 7.822], [6.02, 6.914, 7.822], [6.02, 14.077, 7.822], [1.505, 1.432, 8.251], [1.505, 8.596, 8.251], [4.515, 1.432, 8.251], [4.515, 8.596, 8.251], [7.524, 1.432, 8.251], [7.524, 8.596, 8.251], [0.0, 4.78, 8.394], [0.0, 11.944, 8.394], [3.01, 4.78, 8.394], [3.01, 11.944, 8.394], [6.02, 4.78, 8.394], [6.02, 11.944, 8.394], [1.505, 5.577, 9.05], [1.505, 12.741, 9.05], [4.515, 5.577, 9.05], [4.515, 12.741, 9.05], [7.524, 5.577, 9.05], [7.524, 12.741, 9.05], [0.0, 1.691, 9.107], [0.0, 8.854, 9.107], [3.01, 1.691, 9.107], [3.01, 8.854, 9.107], [6.019, 1.691, 9.107], [6.019, 8.854, 9.107], [1.505, 3.424, 9.582], [1.505, 10.588, 9.582], [4.514, 3.424, 9.582], [4.514, 10.588, 9.582], [7.524, 3.424, 9.582], [7.524, 10.588, 9.582], [1.508, 0.385, 10.397], [1.502, 7.541, 10.389], [4.518, 0.385, 10.404], [4.515, 7.542, 10.392], [7.522, 0.385, 10.4], [7.524, 7.54, 10.396], [-0.002, 2.105, 10.814], [0.002, 9.268, 10.814], [3.014, 2.106, 10.822], [3.008, 9.268, 10.808], [6.016, 2.11, 10.827], [6.023, 9.261, 10.813], [1.499, 5.383, 10.882], [1.511, 12.549, 10.882], [4.519, 5.379, 10.891], [4.519, 12.551, 10.889], [7.518, 5.383, 10.892], [7.526, 12.549, 10.881], [-0.003, 6.19, 11.565], [0.004, 13.346, 11.534], [3.004, 6.18, 11.538], [3.014, 13.356, 11.568], [6.022, 6.184, 11.582], [6.024, 13.354, 11.565], [1.507, 2.366, 11.666], [1.508, 9.527, 11.665], [4.514, 2.359, 11.69], [4.517, 9.534, 11.65], [7.517, 2.371, 11.675], [7.527, 9.519, 11.667], [-0.005, 4.054, 12.116], [0.004, 11.213, 12.116], [3.008, 4.046, 12.124], [3.013, 11.23, 12.136], [6.014, 4.052, 12.158], [6.026, 11.221, 12.135], [-0.0, 1.029, 12.86], [0.01, 8.18, 12.891], [3.003, 1.032, 12.927], [3.01, 8.192, 12.854], [6.029, 1.032, 12.919], [6.016, 8.188, 12.879], [1.482, 2.689, 13.437], [1.522, 9.864, 13.432], [4.51, 2.709, 13.473], [4.521, 9.913, 13.369], [7.53, 2.697, 13.455], [7.523, 9.855, 13.428], [-0.022, 5.981, 13.421], [0.005, 13.156, 13.36], [3.005, 5.998, 13.371], [3.02, 13.141, 13.421], [6.027, 5.993, 13.446], [6.029, 13.142, 13.418], [1.486, 6.764, 13.892], [1.521, 13.959, 13.898], [4.509, 6.795, 13.912], [4.525, 13.925, 13.963], [7.536, 6.783, 14.007], [7.522, 13.953, 13.893], [-0.005, 2.993, 14.174], [0.013, 10.136, 14.22], [2.994, 2.962, 14.259], [3.022, 10.13, 14.217], [6.01, 2.969, 14.267], [6.027, 10.125, 14.222], [1.499, 4.651, 14.516], [1.492, 11.844, 14.553], [4.476, 4.699, 14.577], [4.524, 11.846, 14.581], [7.556, 4.633, 14.62], [7.547, 11.824, 14.548], [4.523, 8.559, 15.277], [5.787, 3.587, 16.498], [4.601, 14.028, 16.219], [-0.029, 8.396, 15.572], [0.28, 5.071, 16.86], [-0.043, 13.773, 15.683], [2.907, 10.504, 16.415], [2.721, 6.446, 15.891], [2.516, 15.484, 15.618], [6.316, 10.469, 16.437], [7.239, 6.66, 16.225], [6.784, 15.44, 15.657], [4.865, 5.908, 17.185], [4.381, 1.855, 17.594], [4.541, 11.861, 17.76], [-0.142, 7.404, 18.073], [0.576, 1.202, 17.27], [0.11, 10.802, 16.85], [2.147, 8.362, 17.263], [2.677, 3.611, 16.774], [2.209, 13.02, 17.045], [5.807, 8.306, 17.53], [7.972, 3.01, 17.344], [6.86, 12.992, 17.116], [2.637, 8.549, 19.645], [2.637, 3.773, 19.645], [2.637, 13.324, 19.645], [7.151, 8.549, 19.645], [7.151, 3.773, 19.645], [7.151, 13.324, 19.645], [4.894, 10.124, 19.645], [4.894, 5.349, 19.645], [4.894, 14.9, 19.645], [0.38, 10.124, 19.645], [0.38, 5.349, 19.645], [0.38, 14.9, 19.645], [2.637, 6.161, 21.07], [2.637, 1.385, 21.07], [2.637, 10.936, 21.07], [7.151, 6.161, 21.07], [7.151, 1.385, 21.07], [7.151, 10.936, 21.07], [4.894, 7.737, 21.07], [4.894, 2.961, 21.07], [4.894, 12.512, 21.07], [0.38, 7.737, 21.07], [0.38, 2.961, 21.07], [0.38, 12.512, 21.07], [4.894, 8.549, 23.427], [4.894, 3.773, 23.427], [4.894, 13.324, 23.427], [0.38, 8.549, 23.427], [0.38, 3.773, 23.427], [0.38, 13.324, 23.427], [2.637, 10.124, 23.427], [2.637, 5.349, 23.427], [2.637, 14.9, 23.427], [7.151, 10.124, 23.427], [7.151, 5.349, 23.427], [7.151, 14.9, 23.427], [4.894, 6.161, 24.852], [4.894, 1.385, 24.852], [4.894, 10.936, 24.852], [0.38, 6.161, 24.852], [0.38, 1.385, 24.852], [0.38, 10.936, 24.852], [2.637, 7.737, 24.852], [2.637, 2.961, 24.852], [2.637, 12.512, 24.852], [7.151, 7.737, 24.852], [7.151, 2.961, 24.852], [7.151, 12.512, 24.852]]}, "work_of_adhesion_is_capped": "The calculated work to part is larger than the metal's own work of cohesion, so the work of adhesion is the latter. The work to part is the interface's, and a margin of under about 0.1 J/m² doesn't settle which would break first.", "notes_on_the_results": {"warnings": ["The first layer's atoms have moved sideways against one another by 0.6 Å in rms, so that layer has turned or rearranged under the rest of the film, and the results are for that structure. In PET-MAD this placing takes 2.26 J/m² to part, against a median of 2.25 for all 16.", "Ga(010) is a costly face of α-Ga (1.32 J/m², against 0.75 for (100) by the same method), so it overstates how strongly gallium can hold."]}, "run_times": ["search of a film's placings with PET-MAD (216 atoms): 277 s on 16 vCPUs (Intel Xeon).", "r²SCAN+rVV10 relaxation of a slab, 6 runs (72 to 216 atoms): 59 to 878 s each on 16 vCPUs (AMD EPYC, Intel Xeon)."]}